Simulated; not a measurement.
{"formula": "ThNpS3", "space_group": "Pnma", "property": "magnetic ground state among collinear orders", "method": {"name": "r²SCAN", "program": "dft", "known_error": "On compounds of Ce, Yb and the actinides in our tests, it told rightly whether a magnet has a net moment or is an antiferromagnet in 29 of 41, and gave moments to 30 of 43 that have no magnetic order."}, "notes": ["The moments are spins alone, and a site's is that within a sphere whose radius is about 0.4 of its atom's shortest bond.", "The values with spin–orbit coupling rest on a further run, with no atom moved and the spins started along c. All the others leave it out. A small change in an actinide's spin doesn't show that the coupling matters little.", "A partly filled 5f shell has several states in r²SCAN, and a calculation can end in one that is up to 0.1 eV per atom above the lowest, with another gap and another ranking of the magnetic orders. In our tests, r²SCAN's volumes for metals with moments on uranium, plutonium or americium ran from 6% too small to 15% too large.", "The moments on neptunium are the spins alone, without the orbital moment, which opposes the spin and is usually as large or larger. The real moments on neptunium, and their order, may be quite different, and in many such metals they vanish.", "The fillings of the 5f orbitals in these states weren't compared, so some of the difference between them may not be a coupling of the spins.", "DFT can miss strong correlation in the 5f bands of neptunium, so the real states at the Fermi level may be quite different.", "r²SCAN can give a metal moments that are too large, or that the real one lacks, and can choose the wrong order."], "caution": "Some of these results are doubtful; see the notes after them.", "structure": {"cell": {"a": 7.644, "b": 3.992, "c": 15.384}, "sites": [["Th", "4c", 0.2498, 0.25, 0.0432], ["Np", "4c", 0.4062, 0.25, 0.7893], ["S", "4c", 0.1254, 0.25, 0.4265], ["S", "4c", 0.3252, 0.25, 0.2245], ["S", "4c", 0.4903, 0.25, 0.6011]], "relaxed_in": "r²SCAN", "starting_structure": "a calculated one from the Alexandria database"}, "values": {"magnetic_order": "antiferromagnetic", "kind_of_order_is_decided_in_this_method": true, "net_moment_μB_per_formula_unit": 0.0, "site_moments_μB": {"Th": [0.12, -0.12], "Np": [3.72, -3.72]}, "with_spin_orbit": {"sizes_of_spin_moments_μB": {"Np": 3.56}}, "without_it_on_the_same_k_points": {"sizes_of_spin_moments_μB": {"Np": 3.72}}, "list_of_orders": [{"order": "the ground state's order (spins opposed in none of the Np–Np pairs at 3.98 Å, all at 4.00 Å, all at 5.64 Å and all at 7.01 Å)", "energy_meV_per_magnetic_atom": -59}, {"order": "spins opposed in none of the Np–Np pairs at 3.98 Å, half at 4.00 Å, half at 5.64 Å and all at 7.01 Å", "energy_meV_per_magnetic_atom": -53}, {"order": "spins opposed in none of the Np–Np pairs at 3.98 Å, none at 4.00 Å, none at 5.64 Å and all at 7.01 Å", "energy_meV_per_magnetic_atom": -51}, {"order": "spins opposed in all of the Np–Np pairs at 3.98 Å, none at 4.00 Å, all at 5.64 Å and half at 7.01 Å", "energy_meV_per_magnetic_atom": -37}, {"order": "parallel spins", "energy_meV_per_magnetic_atom": 0}]}, "ground_state": {"method": "r²SCAN", "program": "dft", "energy_above_hull_meV_per_atom": 0}, "notes_on_the_results": {"notes": ["By their coarse meshes of k-points, the list's energies can be several meV off.", "Spins are parallel out to 3.99 Å, and opposed in all of the Np–Np pairs at 4.01 Å and in all at 5.66 Å. The spins form alternating (001) layers, 1.2 to 6.5 Å apart. The pairs that S bridges at over 140° are Np–S–Np at 5.66 Å (163°), all opposed.", "This is the lowest state found from ten collinear starts. The list's distances and energies, per Np, are from rougher runs with fewer k-points, on the structure relaxed from parallel spins. With the two compared states relaxed and with the full k-points, this state lies 65 meV per Np below parallel spins. The list leaves out further states, from −31 up.", "The ground state's bands, in r²SCAN, touch or overlap only slightly, and that functional can close a real gap.", "Spin–orbit coupling takes the ground state's density of states at the Fermi level from 0.08 to 0.10 per eV per atom."]}}